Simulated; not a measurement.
{"formula": "Sn4Te3Se", "space_group": "P2/c", "property": "relaxed structure and formation energy", "method": {"name": "r²SCAN+rVV10", "program": "our DFT code"}, "notes": ["The values with spin–orbit coupling rest on a further run, with no atom moved. All the others leave it out. In our tests on six compounds, our DFT code and VASP differed by 0.01 eV per atom on average in the coupling's effect on the formation energy.", "The hull is built from a list of measured and predicted phases of these elements, in the same method. Most of those were relaxed by a learned potential and then loosely by DFT, which in a few left the potential's cell as it was.", "A label such as Sn1 counts that element's sites, in the structure's order.", "The formation energy is relative to grey Sn, trigonal Te and trigonal Se.", "Its two gaps alone don't show whether spin–orbit coupling has inverted the bands."], "caution": "Some of these results are doubtful; see the notes after them.", "values": {"formation_energy_eV_per_atom": -0.31, "energy_above_hull_meV_per_atom": 22, "cohesive_energy_eV_per_atom": 3.32, "band_gap_eV": 0.0, "states_at_fermi_level_per_eV_per_atom": 0.004, "unenhanced_sommerfeld_coefficient_mJ_per_K2_per_mol_of_atoms": 0.008, "density_g_per_cm3": 6.39, "volume_Å3_per_atom": 30.43, "magnetic_order": "none", "formation_energy_with_spin_orbit_eV_per_atom": -0.299, "band_gap_with_spin_orbit_eV": 0.16, "dimensions_of_bonding": 3, "is_polar": false, "nearest_neighbours_Å": {"Sn–Se": 3.02, "Sn–Te": 3.11}, "neighbours": {"Sn1": "1 Se at 3.02 Å and 5 Te at 3.11 to 3.22 Å [SnSeTe₅ octahedron]", "Sn2": "2 Se at 3.03 and 3.07 Å and 4 Te (2 at 3.12, 1 at 3.17 and 1 at 3.22 Å) [SnSe₂Te₄ octahedron]", "Te1": "6 Sn (2 at 3.11, 2 at 3.17 and 2 at 3.22 Å)", "Te2": "6 Sn (2 at 3.11, 2 at 3.12 and 2 at 3.22 Å)", "Te3": "6 Sn (2 at 3.12, 2 at 3.13 and 2 at 3.14 Å)", "Se": "6 Sn (2 at 3.02, 2 at 3.03 and 2 at 3.07 Å)"}, "lowest_mixture_of_other_formulas": [{"formula": "SnTe", "space_group": "Fm-3m", "share_of_atoms": 0.75, "formation_energy_eV_per_atom": -0.283, "structure_is_from": "the Materials Project"}, {"formula": "SnSe", "space_group": "Pnma", "share_of_atoms": 0.25, "formation_energy_eV_per_atom": -0.478, "structure_is_from": "the Materials Project"}], "energy_above_that_mixture_meV_per_atom": 22}, "structure": {"cell": {"a": 7.641, "b": 8.833, "c": 7.654, "beta": 109.51}, "sites": [["Sn", "4g", 0.2555, 0.1334, 0.008], ["Sn", "4g", 0.2619, 0.3794, 0.4971], ["Te", "2e", 0, 0.1257, 0.25], ["Te", "2e", 0, 0.6247, 0.25], ["Te", "2f", 0.5, 0.875, 0.25], ["Se", "2f", 0.5, 0.3741, 0.25]], "relaxed_in": "r²SCAN+rVV10", "before_relaxation": {"source": "a calculated one from the Alexandria database", "space_group": "P2/c", "cell": {"a": 7.729, "b": 8.922, "c": 7.734, "beta": 109.46}, "sites": [["Sn", "4g", 0.2552, 0.1322, 0.0077], ["Sn", "4g", 0.2619, 0.3807, 0.497], ["Te", "2e", 0, 0.1251, 0.25], ["Te", "2e", 0, 0.6251, 0.25], ["Te", "2f", 0.5, 0.8748, 0.25], ["Se", "2f", 0.5, 0.3751, 0.25]]}}, "notes_on_the_results": {"notes": ["DFT reaches this structure both by itself and after a learned potential has taken the relaxation's first steps. No distortion of lower symmetry was looked for, except any that an order of spins or orbitals brings, so the crystal may be unstable against one.", "The states at the Fermi level are averaged over about 0.1 eV. The mesh of k-points doesn't resolve so few, so they and the Sommerfeld coefficient are only rough.", "Through its 5 Te and 1 Se, Sn1 shares edges with 12 Sn, and corners with 6 Sn (Sn–Se/Te–Sn 177 to 178°). Through its 4 Te and 2 Se, Sn2 shares edges with 12 Sn, and corners with 6 Sn (Sn–Se/Te–Sn 178 to 179°).", "Learned potentials relaxed some other structures of this formula and put them higher, and DFT didn't calculate them, so one may still be lower.", "No moments survive from a start with parallel spins.", "Any gap is under 0.05 eV, as the valence and conduction bands touch or nearly do.", "Its bands, in r²SCAN+rVV10, touch or overlap only slightly, and that functional can close a real gap."], "on_the_method": {"known_error": "On compounds with a large volume per atom in our tests, it missed measured formation enthalpies by 0.06 eV per atom and volumes by 1.7% on average. Its competing phases and elements may have used any of our builds. Put on one zero, their energies agreed within 0.13 meV per atom in nine of ten, but about one magnetic run in fifty ended in another state."}}, "run_times": {"relaxation_and_ground_state": ["The learned potential PET-MAD, first guess at the structure, which DFT may not use (16 atoms): 12 s on 4 vCPUs (AMD EPYC).", "Our DFT code, r²SCAN+rVV10 single point, 4 runs (16 atoms): from 11 s (20 k-points, spin-polarised) to 11 s (36 k-points, spin-polarised, light settings) on 16 vCPUs (AMD EPYC), summing to 44 s.", "Our DFT code, r²SCAN+rVV10 single point (16 atoms, 36 k-points, light settings): 15 s on 4 vCPUs (AMD EPYC).", "Our DFT code, r²SCAN+rVV10 relaxation, 3 runs (16 atoms): from 12 s (36 k-points, 4 steps) to 20 s (72 k-points, 4 steps) on 16 vCPUs (AMD EPYC), summing to 51 s.", "Our DFT code, r²SCAN+rVV10 single point with band energies, 4 runs (16 atoms, 48 k-points): from 9 s (bands at 9 k-points) to 25 s (bands at 100 k-points) on 16 vCPUs (AMD EPYC), summing to 62 s.", "Our DFT code, r²SCAN+rVV10 single point with density of states (16 atoms, 40 k-points, 320-point k-mesh for the density of states): 31 s on 16 vCPUs (AMD EPYC).", "Our DFT code, r²SCAN+rVV10+SOC single point with density of states (16 atoms, 40 k-points, 320-point k-mesh for the density of states): 12 min on 16 vCPUs (AMD EPYC).", "Our DFT code, r²SCAN+rVV10+SOC single point with band energies, 2 runs (16 atoms, 40 k-points): 26 s (bands at 14 k-points) and 80 s (with a search for the band edges over many further k-points) on 16 vCPUs (AMD EPYC).", "Together these used 4.5 vCPU-hours."]}}